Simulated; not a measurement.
{"material": "amorphous SiO₂/largely crystalline HfO₂ with an oxide layer of 50% Dy and 50% Sr", "family": "dipole layers between amorphous silica and largely crystalline hafnia", "design": {"dopant": "Dy", "codopant": "Sr", "share": 50}, "added_cations_1e14_per_cm2": {"Dy": 3.63, "Sr": 3.63}, "method": "Learned potentials made this structure. NEP89 quenched the two films, and PET-MAD relaxed them, and then, with every mass set to 25 u, melted the middle of the stack at 5000 K, held it at 3200 K for 4.5 ps, cooled it to 1400 K in 9 ps and then to 100 K, and relaxed it. r²SCAN in our DFT code at 500 eV (PAW, Γ point, dipole correction) then relaxed it for up to 12 steps, towards 0.12 eV/Å. Atoms tagged 0 stayed where the potentials put them, and those tagged 2 moved as one body. The undoped stacks' and crystalline oxides' values were calculated beforehand in our DFT code, with the same PAW files. A threshold shift is the vacuum step of a blank, which is the same stack with a layer of HfO₂, less this stack's. The learned potential is poor for open 4f shells, so it melted Y in place of Dy, and only the DFT relaxation tells the two apart. There Dy is trivalent, with its 4f electrons held in the core, so their levels are left out of the gap.", "check_against_measurements": "This method missed its check: for six elements, differences between mean shifts were 0.32 V off, where 0.25 was allowed and predicting no change gives 0.44. That supports a large change's direction, and not its size. The other quantities are unchecked. Measured with Dy alone, in other stacks: about −0.25 V from a 1 nm cap, of which an unknown share reached the interface (Van Elshocht et al., Journal of Vacuum Science and Technology B 27, 209, 2009). Measured with Sr alone, in other stacks: the most negative of five caps of unknown dose (Kirsch et al., Applied Physics Letters, 2008), whose shifts were 0.25 to 0.6 V in size (Sivasubramani et al., VLSI Symposium 2007).", "limits": "There is no silicon channel, gate metal or fixed charge, and the layer was put at the interface by hand. The potentials have no explicit long-range electrostatics. PET-MAD's energies favour large dipoles more than r²SCAN's do, so it probably exaggerates differences between layers. The slab's free faces can set its gap. The melt's height is fixed by an assumed volume for each oxide, which the added thickness mostly repeats.", "note": "This is one small glass. Its step scatters from glass to glass by 0.6 to 1.2 V, depending on the layer, so only the mean of many is a prediction. A state's shares are as our DFT code divides it among the atoms, and another division would give other shares.", "caution": "Some of these results are doubtful; see the notes after them.", "zero_of_the_shifts": "The blank only adds HfO₂ to HfO₂, which should shift nothing, yet its vacuum step lies 0.26 ± 0.05 V from that of the stack with no layer, for an unknown cause. So the zero of these shifts is unsure by about that much, and those from the blank were mostly more negative than the measured ones.", "threshold_shift_of_all_cells_V": {"mean": -0.905, "standard_error": 0.085, "cells": 127, "mean_from_the_stack_with_no_layer": -0.65}, "r2SCAN": {"vacuum_step_hafnia_less_silica_eV": -0.534, "slab_gap_eV": 3.987, "highest_filled_state_shares": {"Si": 0.0, "O": 0.96, "Hf": 0.04, "Dy": 0.0, "Sr": 0.0}, "lowest_empty_state_shares": {"Si": 0.08, "O": 0.6, "Hf": 0.06, "Dy": 0.18, "Sr": 0.08}, "threshold_shift_V": -1.01, "largest_force_left_eV_per_angstrom": 0.119, "dopants": {"Dy": {"effective_coordination_number": 5.28, "oxygen_bond_angstrom": 2.257, "share_of_its_oxygens_on_Si": 0.56, "share_of_its_oxygens_on_Hf": 0.67}, "Sr": {"effective_coordination_number": 4.84, "oxygen_bond_angstrom": 2.526, "share_of_its_oxygens_on_Si": 0.26, "share_of_its_oxygens_on_Hf": 0.89}}, "Si_O_Si_bridges": 42, "oxygens_on_one_Si": 13, "O_O_bonds": 0}, "structure_from_the_learned_potentials": {"cell_angstrom": [10.5, 10.5, 29.0], "elements": "Si O Si Si Si O O O O Si O O Si O O O O O Si O O Si O O Si Si O Si O Si O O O O Si O O Si O Si O O O Si Si O Si Si Si O Si O O O Si O O O O O O O O Si O O O O O Si O O Hf O Hf O O O O O O Hf O O O Hf Hf O Hf O O Hf Hf Hf O O Hf O Hf O O Hf Hf Hf O Hf O O O Hf O O Hf Hf Hf O O O O O O Hf O O Hf O O O O O O O O O O Hf O O Hf Hf O O O O Dy Sr O O O Dy O O Sr Sr Dy O O Sr O O O Dy", "tags": "000010011100010000011100110110011101101110000110110000111001101111001000221212122212212122222111211121122122221122122121122111222221111112111111111111111111111111", "positions_angstrom": [[8.664, 9.329, 6.147], [10.185, 8.838, 6.087], [7.684, 6.596, 6.0], [7.259, 2.282, 8.426], [8.965, 8.458, 11.103], [2.057, 10.131, 6.068], [5.978, 1.662, 7.633], [5.179, 5.493, 10.476], [3.069, 6.867, 16.983], [2.802, 2.374, 9.015], [9.453, 3.037, 5.154], [3.985, 9.291, 7.544], [4.941, 5.082, 6.174], [10.461, 0.107, 9.443], [10.035, 4.465, 7.403], [1.264, 8.725, 8.132], [8.048, 9.364, 7.668], [1.68, 3.224, 8.2], [7.469, 8.053, 8.467], [4.141, 7.833, 11.826], [3.597, 7.285, 9.398], [2.881, 5.473, 16.209], [6.226, 5.941, 5.657], [8.746, 0.332, 5.537], [5.241, 4.432, 9.153], [3.837, 6.504, 10.83], [8.416, 2.32, 7.311], [9.263, 0.842, 10.27], [4.107, 3.3, 9.293], [5.539, 1.998, 6.087], [4.389, 0.881, 5.816], [8.495, 4.544, 11.198], [10.4, 8.19, 10.416], [7.853, 1.267, 9.564], [3.386, 0.126, 6.858], [2.398, 1.771, 10.445], [0.315, 4.661, 9.856], [2.026, 5.938, 6.021], [8.814, 10.129, 11.359], [3.646, 9.299, 11.23], [6.702, 3.682, 9.078], [6.88, 1.986, 5.164], [7.811, 8.13, 5.399], [4.512, 8.522, 8.845], [0.859, 4.606, 8.317], [0.213, 3.977, 12.45], [2.826, 1.439, 11.983], [1.22, 8.806, 6.511], [9.938, 3.892, 11.013], [3.66, 5.341, 14.778], [9.922, 4.499, 5.774], [8.8, 5.603, 5.378], [1.813, 5.718, 7.622], [5.887, 7.891, 8.326], [9.12, 7.423, 14.275], [9.841, 2.238, 10.846], [8.562, 7.561, 12.371], [4.932, 5.23, 7.777], [3.539, 5.602, 5.555], [2.16, 9.348, 10.568], [1.812, 3.375, 14.453], [0.9, 5.006, 5.258], [4.736, 9.58, 10.046], [0.861, 9.236, 9.609], [7.819, 8.072, 10.021], [6.622, 7.228, 17.902], [4.967, 3.49, 5.863], [1.839, 7.519, 5.768], [8.298, 8.838, 14.522], [8.409, 1.913, 5.74], [7.998, 6.759, 7.615], [3.024, 1.074, 8.101], [6.203, 5.272, 22.32], [7.315, 3.522, 22.03], [0.667, 0.081, 19.081], [10.036, 0.019, 21.832], [0.734, 1.186, 15.415], [7.645, 1.773, 23.844], [7.5, 3.799, 16.994], [4.836, 1.769, 23.796], [10.035, 3.515, 21.828], [3.539, 0.019, 23.419], [1.747, 1.397, 17.806], [2.067, 0.018, 22.027], [7.316, 0.024, 22.031], [0.238, 7.058, 19.681], [0.951, 1.769, 22.309], [5.155, 2.766, 18.114], [0.953, 8.769, 22.312], [2.395, 8.77, 23.842], [2.394, 1.772, 23.835], [8.791, 3.519, 23.417], [0.953, 5.268, 22.31], [10.022, 3.561, 19.739], [3.911, 10.135, 17.418], [6.631, 0.067, 17.974], [6.204, 8.773, 22.318], [1.292, 5.584, 15.683], [7.349, 6.889, 19.614], [0.186, 3.729, 17.883], [4.787, 0.022, 21.836], [2.292, 0.011, 16.168], [0.183, 2.244, 13.724], [8.79, 0.021, 23.419], [7.647, 5.27, 23.846], [1.069, 7.631, 16.117], [10.089, 1.77, 23.789], [4.837, 5.27, 23.795], [2.065, 7.019, 22.028], [6.201, 1.772, 22.319], [3.637, 1.534, 15.66], [6.216, 5.154, 20.077], [3.539, 7.018, 23.42], [3.537, 3.519, 23.419], [7.461, 0.241, 19.759], [10.034, 7.018, 21.828], [4.837, 8.769, 23.792], [0.916, 9.386, 17.353], [2.394, 5.269, 23.841], [9.016, 7.857, 19.269], [0.844, 1.907, 20.157], [8.793, 7.019, 23.42], [7.647, 8.775, 23.846], [0.876, 5.157, 20.229], [7.725, 2.994, 15.084], [9.269, 0.017, 18.855], [4.786, 7.02, 21.836], [10.089, 5.267, 23.785], [4.786, 3.519, 21.837], [2.066, 3.521, 22.024], [10.089, 8.764, 23.788], [2.243, 8.887, 15.113], [1.145, 8.826, 20.099], [8.665, 5.11, 19.174], [9.53, 7.308, 16.0], [1.261, 2.923, 16.428], [6.406, 1.479, 15.396], [7.315, 7.023, 22.036], [5.192, 1.134, 17.018], [6.866, 3.529, 18.987], [6.247, 1.772, 20.219], [6.574, 8.827, 20.191], [1.413, 1.122, 12.685], [0.516, 6.592, 17.87], [9.359, 5.246, 16.852], [3.14, 3.218, 19.562], [2.698, 5.69, 11.539], [8.456, 2.378, 19.444], [3.779, 2.594, 12.521], [1.571, 5.461, 13.398], [0.25, 7.276, 13.917], [8.328, 5.951, 14.306], [4.466, 8.15, 18.528], [7.186, 10.48, 13.338], [4.251, 3.242, 14.416], [8.689, 1.785, 13.729], [6.458, 3.923, 13.877], [8.334, 9.058, 17.009], [2.926, 4.074, 17.05], [3.758, 0.052, 12.221], [9.787, 3.485, 15.408], [7.252, 5.526, 12.513]]}, "structure_after_r2SCAN": {"cell_angstrom": [10.5, 10.5, 29.0], "elements": "Si O Si Si Si O O O O Si O O Si O O O O O Si O O Si O O Si Si O Si O Si O O O O Si O O Si O Si O O O Si Si O Si Si Si O Si O O O Si O O O O O O O O Si O O O O O Si O O Hf O Hf O O O O O O Hf O O O Hf Hf O Hf O O Hf Hf Hf O O Hf O Hf O O Hf Hf Hf O Hf O O O Hf O O Hf Hf Hf O O O O O O Hf O O Hf O O O O O O O O O O Hf O O Hf Hf O O O O Dy Sr O O O Dy O O Sr Sr Dy O O Sr O O O Dy", "tags": "000010011100010000011100110110011101101110000110110000111001101111001000221212122212212122222111211121122122221122122121122111222221111112111111111111111111111111", "positions_angstrom": [[8.664, 9.329, 6.147], [10.185, 8.838, 6.087], [7.684, 6.596, 6.0], [7.259, 2.282, 8.426], [8.961, 8.624, 11.086], [2.057, 10.131, 6.068], [5.978, 1.662, 7.633], [5.173, 5.529, 10.445], [3.2, 7.372, 16.787], [2.815, 2.382, 9.015], [9.453, 3.037, 5.154], [3.985, 9.291, 7.544], [4.941, 5.082, 6.174], [10.515, 0.225, 9.427], [10.035, 4.465, 7.403], [1.264, 8.725, 8.132], [8.048, 9.364, 7.668], [1.68, 3.224, 8.2], [7.469, 8.053, 8.467], [4.114, 7.872, 11.795], [3.58, 7.299, 9.372], [2.994, 5.964, 16.042], [6.226, 5.941, 5.657], [8.746, 0.332, 5.537], [5.248, 4.446, 9.155], [3.834, 6.535, 10.804], [8.416, 2.32, 7.311], [9.321, 0.97, 10.259], [4.117, 3.31, 9.271], [5.539, 1.998, 6.087], [4.389, 0.881, 5.816], [8.478, 4.735, 11.174], [10.371, 8.305, 10.377], [7.881, 1.309, 9.567], [3.386, 0.126, 6.858], [2.442, 1.804, 10.46], [0.31, 4.758, 9.829], [2.026, 5.938, 6.021], [8.859, 10.279, 11.354], [3.641, 9.357, 11.224], [6.706, 3.69, 9.06], [6.88, 1.986, 5.164], [7.811, 8.13, 5.399], [4.512, 8.522, 8.845], [0.859, 4.606, 8.317], [0.207, 4.235, 12.416], [2.914, 1.547, 12.004], [1.22, 8.806, 6.511], [9.914, 4.058, 11.008], [3.676, 5.807, 14.567], [9.922, 4.499, 5.774], [8.8, 5.603, 5.378], [1.813, 5.718, 7.622], [5.887, 7.891, 8.326], [9.18, 7.786, 14.266], [9.834, 2.398, 10.822], [8.607, 7.764, 12.38], [4.932, 5.23, 7.777], [3.539, 5.602, 5.555], [2.161, 9.402, 10.549], [1.912, 3.786, 14.359], [0.9, 5.006, 5.258], [4.732, 9.598, 10.03], [0.871, 9.315, 9.586], [7.811, 8.15, 10.028], [6.626, 7.767, 17.856], [4.967, 3.49, 5.863], [1.839, 7.519, 5.768], [8.277, 9.165, 14.433], [8.409, 1.913, 5.74], [7.998, 6.759, 7.615], [3.024, 1.074, 8.101], [6.252, 5.822, 22.255], [7.364, 4.072, 21.964], [0.786, 0.608, 19.004], [10.085, 0.569, 21.767], [0.848, 1.637, 15.458], [7.695, 2.323, 23.778], [7.647, 4.273, 16.942], [4.886, 2.319, 23.73], [10.084, 4.065, 21.763], [3.588, 0.569, 23.353], [1.94, 1.915, 17.784], [2.116, 0.568, 21.961], [7.366, 0.574, 21.965], [0.309, 7.588, 19.603], [1.001, 2.319, 22.244], [5.27, 3.308, 18.072], [1.002, 9.319, 22.246], [2.444, 9.32, 23.776], [2.443, 2.322, 23.77], [8.84, 4.069, 23.351], [1.002, 5.818, 22.245], [10.129, 4.078, 19.675], [4.09, 10.608, 17.315], [6.768, 0.661, 17.942], [6.253, 9.323, 22.253], [1.368, 6.041, 15.622], [7.391, 7.435, 19.55], [0.37, 4.247, 17.844], [4.836, 0.572, 21.77], [2.45, 0.479, 16.118], [0.28, 2.575, 13.745], [8.84, 0.571, 23.353], [7.697, 5.82, 23.781], [1.19, 8.133, 16.038], [10.138, 2.32, 23.723], [4.887, 5.821, 23.729], [2.114, 7.569, 21.963], [6.25, 2.322, 22.254], [3.742, 2.062, 15.631], [6.302, 5.686, 20.012], [3.589, 7.568, 23.355], [3.586, 4.069, 23.354], [7.607, 0.811, 19.707], [10.083, 7.568, 21.763], [4.886, 9.319, 23.726], [1.127, 9.876, 17.317], [2.443, 5.819, 23.775], [9.08, 8.309, 19.101], [0.919, 2.435, 20.093], [8.842, 7.57, 23.354], [7.696, 9.326, 23.78], [0.942, 5.701, 20.172], [7.848, 3.478, 15.058], [9.4, 0.499, 18.751], [4.835, 7.57, 21.77], [10.138, 5.817, 23.72], [4.835, 4.069, 21.771], [2.115, 4.071, 21.958], [10.138, 9.314, 23.722], [2.323, 9.403, 15.006], [1.199, 9.358, 20.039], [8.756, 5.586, 19.079], [9.634, 7.793, 15.967], [1.42, 3.402, 16.394], [6.542, 1.959, 15.379], [7.364, 7.573, 21.97], [5.314, 1.671, 16.982], [6.987, 4.051, 18.942], [6.359, 2.322, 20.161], [6.678, 9.367, 20.125], [1.506, 1.388, 12.762], [0.705, 7.124, 17.816], [9.52, 5.71, 16.787], [3.257, 3.789, 19.507], [2.694, 5.716, 11.497], [8.578, 2.864, 19.385], [3.954, 2.651, 12.488], [1.522, 5.809, 13.343], [0.296, 7.693, 13.846], [8.462, 6.26, 14.356], [4.472, 8.633, 18.489], [7.231, 10.938, 13.361], [4.29, 3.675, 14.272], [8.781, 2.183, 13.742], [6.511, 4.331, 13.844], [8.303, 9.497, 16.949], [3.103, 4.584, 16.896], [3.755, 0.107, 12.212], [9.933, 3.907, 15.377], [7.341, 5.847, 12.513]]}, "notes_on_the_results": {"known_limit": "Where our DFT code holds a lanthanide's 4f shell in the core, it uses pslibrary's PAW files with an added f projector. That projector was set by agreement with VASP, so a repeat in VASP isn't wholly independent. "}, "run_times": ["melt and quench of 2 cells with the learned potential PET-MAD, 64 runs (162 atoms): 2,756 to 5,917 s each on 4 vCPUs (AMD EPYC, Intel Xeon).", "r²SCAN relaxation in our DFT code, 128 runs (162 atoms): 117 to 657 s each on 16 vCPUs (AMD EPYC, Intel Xeon).", "HSE06 single point in our DFT code, 3 runs (162 atoms): 577 to 1,061 s each on 16 vCPUs (AMD EPYC, Intel Xeon)."]}